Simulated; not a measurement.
{"reaction": "YCl2(OMe) → YCl2 + OMe", "what": "Loss of OMe from dichloro(methoxo)yttrium as a radical, in the gas", "ligands": {"OMe": "methoxo"}, "about": "Each species is calculated as one uncharged molecule in vacuum, in its lowest form found, whatever its form in a real solid, liquid or vapour. Molecules are chosen to fill series, and some have never been made.", "series": ["Loss of OMe from MCl2(OMe) as a radical, in the gas", "Loss of X from YCl2X as a radical, in the gas", "Loss of OMe from Y(OMe)Z2 as a radical, in the gas"], "method": {"program": "The DFT code, in Gaussian basis sets, with all electrons and scalar relativity (X2C).", "structures": "Shapes, conformers and spins were searched with the learned potential OrbMol-v2. The lowest few of each spin were then relaxed in PBE0-D3(BJ), which also gave the harmonic vibrations. That used x2c-TZVPPall on C and H, and the energies' basis on other atoms.", "energies": "Single points on those structures, each with a search for lower electronic states, in x2c-TZVPPall (quadruple zeta from K on) with added diffuse functions, and with no counterpoise correction. Open shells are unrestricted, and so is a singlet where that lowers it. Each species has the spin that is lowest in ωB97M-V, which is the main method. ωB97M(2) is a double hybrid. Its second-order term can fail badly for a partly filled d shell, above all in the first row.", "CCSD(T)": "On restricted Hartree–Fock orbitals, in x2c-TZVPPall, plus MP2's change on going to x2c-QZVPPall with added diffuse functions. Hf to Hg instead have cc-pwCVTZ-PP and cc-pwCVQZ-PP, with core potentials. The valence is correlated, with any shells just under it, and the rest is frozen. It isn't extrapolated to a complete basis.", "thermal_terms": "An ideal gas at 1 bar, of rigid rotors with PBE0-D3(BJ)'s unscaled harmonic vibrations. The entropy of modes under about 100 cm⁻¹ is damped by Grimme's formula. Only one conformer counts, so entropies and free energies of floppy molecules are rough. All the methods share these terms, and the spin–orbit shift.", "charges_and_bond_orders": "Intrinsic charges and spin populations come from the DFT code's own form of intrinsic atomic orbitals, and bond orders are Wiberg–Mayer indices in similar orbitals.", "spin_orbit_coupling": "Its shift is that of self-consistent two-component PBE0, in a triple-zeta basis with spin–orbit core potentials on heavy atoms. A light degenerate radical has its first-order lowering instead, and a free F, Cl or Br atom has its hydride's shift plus that lowering (an atom's from the DFT code's built-in PBE atom)."}, "check_against_measurements": "This reaction counts as unchecked, as the check had too few cases like it. On 30 measured transition metals' bond enthalpies (nearly all to F, Cl or methyl, and none of them to Zr or Hf), ωB97M-V is off by a mean of 18 kJ/mol (4.8%), and passes the marks that were set beforehand.", "check_of_the_search": "Of 139 random reactions that were searched again, with 2.5 times the effort and other random starts, 0 of 263 species and 2 of 32 saddles came out over 4 kJ/mol lower. The largest fall in a barrier was 41 kJ/mol (13%). The reaction enthalpies moved by a mean of 0.1 kJ/mol (0.04%). That leaves out 1 whose repeat hadn't ended.", "products_less_reactants": {"enthalpy_at_298_K_kJ_per_mol": {"ωB97M-V": 489.6, "PBE0-D3(BJ)": 468.3, "r²SCAN-D4": 468.4, "ωB97M(2)": 485.9, "CCSD(T)": 495.9}, "agreement": "The 5 values agree on its sign. They span 28 kJ/mol, or 6% of ωB97M-V's.", "its_parts_kJ_per_mol": {"ωB97M-V electronic energy": 503.2, "spin–orbit shift": -0.8, "PBE0-D3(BJ) zero-point energy": -12.9, "heating to 298 K": 0.1}, "PBE0-D3(BJ)_entropy_at_298_K_J_per_mol_K": 150, "ωB97M-V_Gibbs_energy_at_1_bar_kJ_per_mol": {"298 K": 445, "500 K": 412, "700 K": 379}, "D3(BJ)_dispersion's_part_of_PBE0's_value_kJ_per_mol": 3.3}, "the_broken_bond_in_PBE0-D3(BJ)": {"ligand": "OMe", "distances_Å": {"Y–O": 1.968}, "bond_order": 1.03, "relaxed_force_constant_N_per_m": 352, "ligand's_intrinsic_charge_e": -0.38, "ligand's_Bader_charge_e": -0.68, "electronic_energy_to_part_the_unrelaxed_fragments_kJ_per_mol": 489, "their_relaxation_afterwards_kJ_per_mol": {"the rest": -3, "the ligand": -5}}, "ceilings_on_the_rate": {"method": "A rough ceiling, as no path was searched: the equilibrium constant, times the rate at which the two products would rejoin if every collision of hard spheres 5 Å across did so, and at most kT/h. A barrier to rejoining, a change of spin or the need to line up makes the real rate lower, perhaps by powers of ten. It's the forward rate alone, in the high-pressure limit, so a small molecule at a reactor's pressure can be far slower, and a surface far faster. The rates aren't checked against measurements, and an error of 10 kJ/mol changes one 8-fold at 300 °C. The methods share their entropies, whose error can be tenfold too, and isn't in the spread.", "200 °C": {"log10_of_the_rate_per_s": {"ωB97M-V": -36.1, "PBE0-D3(BJ)": -33.8, "r²SCAN-D4": -33.8, "ωB97M(2)": -35.7, "CCSD(T)": -36.8}, "spread_across_methods_in_powers_of_ten": 3.0, "in_ωB97M-V": {"set_by": "the products' parting", "ΔH_kJ_per_mol": 488, "log10_of_the_prefactor_of_exp(−ΔH/RT)_per_s": 17.8}}, "300 °C": {"log10_of_the_rate_per_s": {"ωB97M-V": -26.6, "PBE0-D3(BJ)": -24.7, "r²SCAN-D4": -24.7, "ωB97M(2)": -26.3, "CCSD(T)": -27.2}, "spread_across_methods_in_powers_of_ten": 2.5, "in_ωB97M-V": {"set_by": "the products' parting", "ΔH_kJ_per_mol": 487, "log10_of_the_prefactor_of_exp(−ΔH/RT)_per_s": 17.7}}, "400 °C": {"log10_of_the_rate_per_s": {"ωB97M-V": -20.0, "PBE0-D3(BJ)": -18.3, "r²SCAN-D4": -18.3, "ωB97M(2)": -19.7, "CCSD(T)": -20.5}, "spread_across_methods_in_powers_of_ten": 2.1, "in_ωB97M-V": {"set_by": "the products' parting", "ΔH_kJ_per_mol": 486, "log10_of_the_prefactor_of_exp(−ΔH/RT)_per_s": 17.7}}}, "species": [{"species": "YCl2(OMe)", "name": "dichloro(methoxo)yttrium", "formula": "CH3Cl2OY", "spin": "singlet", "starts_relaxed": {"by the learned potential": 24, "by DFT, until clearly higher": 3}, "in_PBE0-D3(BJ)": {"bonds_to_the_centre": [{"ligand": "Cl", "count": 2, "distances_Å": {"Y–Cl": 2.465}, "bond_order": 0.86, "relaxed_force_constant_N_per_m": 176, "ligand's_intrinsic_charge_e": -0.49}, {"ligand": "OMe", "count": 1, "distances_Å": {"Y–O": 1.968}, "bond_order": 1.03, "relaxed_force_constant_N_per_m": 352, "ligand's_intrinsic_charge_e": -0.38}], "angles_degrees": {"Cl–Y–Cl": [124], "Cl–Y–O": [118]}, "centre's_charge_e": {"intrinsic": 1.36, "Bader": 2.19}, "dipole_moment_D": 3.21, "highest_filled_level_eV": -8.36, "orbital_gap_eV": 6.07, "zero_point_energy_kJ_per_mol": 113.1, "entropy_at_298_K_J_per_mol_K": 393, "strongest_harmonic_infrared_bands_[cm⁻¹,km/mol]": [[371, 151], [494, 100], [1201, 459], [3013, 101], [3082, 67]], "atoms_Å": "Y 0.000 0.000 0.000; Cl -1.082 1.753 1.354; Cl 2.394 -0.567 0.166; C -1.877 -1.699 -2.210; O -1.104 -0.996 -1.290; H -2.454 -2.483 -1.710; H -2.582 -1.031 -2.716; H -1.245 -2.172 -2.968"}}, {"species": "YCl2", "name": "yttrium dichloride", "formula": "Cl2Y", "spin": "doublet", "⟨S²⟩_in_ωB97M-V": 0.75, "starts_relaxed": {"by the learned potential": 8, "by DFT, until clearly higher": 3}, "in_PBE0-D3(BJ)": {"bonds_to_the_centre": [{"ligand": "Cl", "count": 2, "distances_Å": {"Y–Cl": 2.416}, "bond_order": 1.0, "relaxed_force_constant_N_per_m": 193, "ligand's_intrinsic_charge_e": -0.42}], "angles_degrees": {"Cl–Y–Cl": [125]}, "centre's_charge_e": {"intrinsic": 0.84, "Bader": 1.48}, "centre's_intrinsic_spin_population": 1.0, "dipole_moment_D": 3.05, "highest_filled_level_eV": -5.04, "orbital_gap_eV": 2.55, "zero_point_energy_kJ_per_mol": 4.7, "entropy_at_298_K_J_per_mol_K": 309, "strongest_harmonic_infrared_bands_[cm⁻¹,km/mol]": [[350, 23], [376, 106]], "atoms_Å": "Y 0.000 0.000 0.000; Cl 2.415 -0.073 0.029; Cl -1.364 0.538 -1.920"}}, {"species": "OMe", "name": "methoxyl radical", "formula": "CH3O", "smiles": "C[O]", "spin": "doublet", "⟨S²⟩_in_ωB97M-V": 0.754}], "run_times": ["search over shapes, conformers and spins, with the learned potential OrbMol-v2, 3 runs (3 to 8 atoms): 12 to 28 s each on 4 vCPUs (AMD EPYC).", "PBE0-D3(BJ) relaxations and vibrations, in the DFT code, 3 runs (3 to 8 atoms): 26 to 329 s each on 4 vCPUs (AMD EPYC).", "single points in four functionals, with PBE0's charges and bond orders, in the DFT code, 3 runs (3 to 8 atoms): 17 to 88 s each on 4 vCPUs (AMD EPYC).", "PBE0 single points without and with spin–orbit coupling, in the DFT code, 3 runs (3 to 8 atoms): 7 to 21 s each on 4 vCPUs (AMD EPYC).", "CCSD(T) in a triple-zeta basis, and MP2 in a quadruple-zeta one, in the DFT code (8 atoms): 42 s on 16 vCPUs (AMD EPYC).", "CCSD(T) in a triple-zeta basis, and MP2 in a quadruple-zeta one, in the DFT code (3 atoms): 43 s on 8 vCPUs (AMD EPYC).", "CCSD(T) in a triple-zeta basis, and MP2 in a quadruple-zeta one, in the DFT code (5 atoms): 16 s on 4 vCPUs (AMD EPYC).", "PBE0-D3(BJ) single points of the two unrelaxed fragments, in the DFT code (3 atoms): 11 s on 4 vCPUs (AMD EPYC)."]}